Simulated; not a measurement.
{"formula": "Tl2InCrBr6", "space_group": "P2_1/c", "property": "magnetic ordering temperature, exchange couplings and magnons", "method": {"name": "r²SCAN+U+rVV10 (U = 1 eV on Cr) fit to collinear orders' energies, with a classical Monte Carlo", "program": "The DFT code and UppASD 6.0.2", "known_error": "On oxides and fluorides with a U it was mostly too low, and came within a quarter of the measured ordering temperature for 7 of 9 in our first test but only 1 of 11 in a second, where it gave 0.1 to 2 times the measured one, and it was far too high for a ferromagnetic iodide."}, "notes": ["These values belong to the calculated collinear order, which may well not be the real one, and another order would have others.", "The couplings are from the energies of collinear orders, with the relaxed crystal held. 13 runs were made, in cells of up to 40 atoms. The k-meshes have 16 to 36 points.", "The Curie–Weiss temperature is much rougher than an ordering temperature, and can have the wrong sign where couplings compete.", "With the same couplings, quantum spins S would have mean-field and Curie–Weiss temperatures (S + 1)/S times as large as these classical ones.", "With a U the couplings and magnons may still be too strong. Classical spins order too low, which can hide that in the temperature.", "The values leave out spin–orbit coupling.", "The remaining notes are on the crystal's structure and ground state.", "In our tests on five chlorides and bromides, the gap in r²SCAN with a U was up to 1.5 eV too narrow.", "r²SCAN+U+rVV10 can choose the wrong magnetic order, or give one to a crystal that really has none."], "caution": "Some of these results are doubtful; see the notes after them.", "structure": {"cell": {"a": 7.125, "b": 8.075, "c": 12.756, "beta": 122.26}, "sites": [["Tl", "4e", 0.2112, 0.089, 0.7534], ["In", "2a", 0, 0, 0], ["Cr", "2d", 0.5, 0, 0.5], ["Br", "4e", 0.1613, 0.1598, 0.4611], ["Br", "4e", 0.2955, 0.7247, 0.4558], ["Br", "4e", 0.3685, 0.0213, 0.2721]], "relaxed_in": "r²SCAN+U+rVV10 (U = 1 eV on Cr)", "starting_structure": "a calculated one from the Alexandria database"}, "values": {"neel_temperature_K": null}, "ground_state": {"method": "r²SCAN+U+rVV10", "program": "dft", "energy_above_hull_meV_per_atom": 49, "magnetic_order": "antiferromagnetic"}, "notes_on_the_results": {"notes": ["The fit is too poor for any of the figures below to be given as a value. Such a misfit comes from couplings of more than two spins, from orbitals that are filled differently in different orders, or from longer couplings than could be fitted.", "They are fitted to E = −Σ J e·e over pairs of unit vectors, so a positive J favours parallel spins. There are 4 couplings, out to 8.1 Å, which take in those of longer bonds. Of the couplings, 2 are too small to tell from none, and taken as none. The fit misses the energies by 4.9 meV per spin, where those energies span 26 meV per spin. The spins are Cr 3.0 μB, by the orders' net moments.", "The chief couplings in meV, each with the first atom's number of such neighbours and how their spins lie: Cr–Cr −3.22 (4 at 7.55 Å, half opposed), −3.40 (4 at 7.70 Å, half opposed).", "All of one atom's couplings add up to: Cr 0.00 meV. In such a sum each counts as positive where it favours this order. In the model, parallel spins lie 13 meV per spin above this order, with the structure held.", "Cooled in UppASD, the model ends in another collinear order, 13 meV per spin below this order. In that state the Cr–Cr pairs at 7.55 Å that are parallel in this order have a mean cosine of −1.00, and the Cr–Cr pairs at 7.70 Å that are parallel in this order have a mean cosine of −1.00.", "In a classical Monte Carlo (UppASD) the cooled state orders at 79 K, against 102 K in mean field. That state isn't the collinear order that was calculated. The Curie–Weiss temperature is −102 K for these classical spins."]}, "run_times": {"this_property": ["r²SCAN+U+rVV10 single point, 13 runs (spin-polarised): from 13 s to 41 s (both of those: 40 atoms, 18 k-points) on 16 vCPUs, summing to 6.5 min.", "UppASD, classical Heisenberg Monte Carlo temperature scan with the model's ground state (4 spins and 16 couplings per cell, supercells of some thousands of spins): 23 s on 16 vCPUs (AMD EPYC).", "Together these used 1.8 vCPU-hours."]}}